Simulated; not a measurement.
{"formula": "Tl4Nd3BiS8", "space_group": "R-3m", "property": "refractive index and optical absorption", "method": {"name": "r²SCAN+rVV10 by independent particles, moved to HSE06's gap, without excitons, local fields, phonons or spin–orbit coupling", "program": "Our DFT code (and our DFT code for the ground state's spin–orbit coupling)", "known_error": "In our test on PbTe, whose gap spin–orbit coupling nearly closes, this method falsely made it a solar cell of 28% efficiency."}, "notes": ["Coordinates of k are in the reciprocal axes of the conventional cell.", "The remaining notes are on the crystal's structure and ground state.", "Nd is calculated as trivalent, with its 4f electrons held in the core, so their moment and levels are left out. Its PAW file is pslibrary's, regenerated with an added f projector that was set by agreement with VASP.", "Without spin–orbit coupling, the gap in r²SCAN+rVV10 of a compound of Pb, Bi or Po can be far wider than the real one, as it is in PbTe and Bi₂Te₃.", "With spin–orbit coupling a gap in r²SCAN+rVV10 is usually too narrow, so it needn't be nearer the real one than the gap without."], "caution": "Some of these results are doubtful; see the notes after them.", "structure": {"cell": {"a": 8.269, "c": 22.237}, "sites": [["Tl", "3a", 0, 0, 0], ["Tl", "9e", 0.5, 0, 0], ["Nd", "9d", 0.5, 0, 0.5], ["Bi", "3b", 0, 0, 0.5], ["S", "6c", 0, 0, 0.2359], ["S", "18h", 0.167, 0.833, 0.0972]], "relaxed_in": "r²SCAN+rVV10", "starting_structure": "a calculated one from the Alexandria database"}, "values": {"refractive_index_at_long_wavelengths": 2.79, "electronic_permittivity": 7.76, "refractive_index_at_589_nm": 3.1, "refractive_index_at_589_nm_by_polarisation": {"across c": 3.09, "along c": 3.11}, "birefringence_at_long_wavelengths": 0.02, "birefringence_at_589_nm": 0.021, "abbe_number": null, "onset_of_direct_absorption_at_1_per_μm_eV": 2.54, "onset_above_band_gap_eV": 0.88, "onset_of_direct_absorption_at_10_per_μm_eV": 2.99, "direct_absorption_at_589_nm_per_μm": 0, "efficiency_of_an_ideal_solar_cell_0.5_μm_thick_by_direct_absorption_percent": 7.0}, "ground_state": {"method": "r²SCAN+rVV10", "program": "Our DFT code, and our DFT code for spin–orbit coupling", "energy_above_hull_meV_per_atom": 2, "magnetic_order_without_4f_moments": "none"}, "notes_on_the_results": {"notes": ["Spin–orbit coupling takes much of r²SCAN+rVV10's gap, so this spectrum, which lacks it, may be far from the real one.", "Every transition is moved up by 0.37 eV, which makes the least direct gap 2.40 eV, as in HSE06. The band gap in HSE06 is 1.66 eV, and without phonons nothing is absorbed between the two. The calculated cell is nearly 4 copies of a smaller one, whose bands it folds together, so the least direct gap here may be an indirect gap of that smaller cell.", "The transition across r²SCAN+rVV10's least direct gap, at the zone-boundary point k = (0, 0, 1.5) in this cell's folded zone, is weak: its Kane energy 2|p|²/m is 0.02 eV, as a mean over polarisations (0.02 across c and 0.00 along c). That is summed over the 2 transitions within about 0.03 eV of the lowest. The first transition at that point whose mean Kane energy is 1 eV or more lies 1.20 eV higher.", "The polarisations' onsets lie close together: their spread, from where one reaches 1 per μm to where all do, is 0.08 eV.", "Up to 9 eV, the mean ε₂, smoothed by 0.1 eV, has peaks of 12 at 4.1 eV and 14 at 4.9 eV.", "The mean index rises by 0.3952 from 656 to 486 nm, for an Abbe number of 5.3, which doesn't count, since the crystal absorbs at or near those wavelengths.", "The mean indices, the absorption, its onsets and the efficiency are from n and k averaged over the three principal polarisations, whose permittivities are the eigenvalues of the complex tensor. The electronic permittivity is the mean of those eigenvalues in the static limit, and so needn't be the mean index squared.", "Sunlight (AM1.5G) offers 23.7 mA/cm² above the band gap of 1.66 eV, of which a film 500 nm thick on a mirror, with no reflection at its front, absorbs 5.8 by direct transitions. With only the radiative loss of a perfect absorber with that gap, a film's efficiency would be 7.0%.", "With Tl and Bi, spin–orbit coupling could lower the edge by anything from almost nothing to about 1.2 eV, and no value from this spectrum is corrected for that. If p, d or f levels of Tl and Bi form a band edge, spin–orbit coupling mixes them, which can brighten a weak or forbidden transition, though not one that parity forbids. The 4f electrons of Nd are held in the core, so every transition from or to them is missing, and the real crystal can absorb light below these onsets.", "Spin–orbit coupling, which is left out, may take much of so narrow a gap or invert it, which would make this spectrum's edge false.", "The onsets share the error of HSE06's gap. We have no test on a narrow gap among heavy atoms with 4f electrons in the core, and in our tests on 56 compounds of Tl, Pb or Bi, HSE06 without spin–orbit coupling missed the measured gap by 0.5 eV on average, and was usually too wide.", "The remaining notes are on the crystal's structure and ground state.", "The earlier builds can't add it with PAW files that hold 4f electrons in the core. The two runs' gaps are 0.56 eV with the coupling and 1.35 eV without it, and the gap that is given adds that change to the ground state's own."]}, "run_times": {"this_property": ["Our DFT code, HSE06 single point (16 atoms, 50 k-points): 1.9 min on 16 vCPUs (Intel Xeon).", "Our DFT code, r²SCAN+rVV10 single point with independent-particle optics (16 atoms, 50 k-points, 168 bands, k·p interpolation between the k-points): 1.8 min on 4 vCPUs (Intel Xeon).", "Our DFT code, r²SCAN+rVV10 single point with independent-particle optics (16 atoms, 50 k-points, 1 k-point for the optics, 45 empty bands): 42 s on 4 vCPUs (Intel Xeon).", "Together these used 41 vCPU-minutes."]}}